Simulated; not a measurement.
{"formula": "K2LiHgCl5", "space_group": "Cmc2_1", "property": "electric field gradients and quadrupole couplings", "method": {"name": "r²SCAN+rVV10", "program": "dft", "known_error": "These runs use's own PAW data, which differ from the ground state's."}, "notes": ["The gradients are for atoms at rest. Vzz is the tensor's principal value of largest size. A coupling is the size of eQVzz/h, for the isotope's tabulated quadrupole moment Q (Stone, IAEA, INDC(NDS)-0833, 2021). A site's number counts its element's sites in the structure's order.", "Spin–orbit coupling is left out, which can move the gradients at and beside Hg. In our tests it moved some heavy elements' by next to nothing, and Bi's in Bi₂Se₃ by over half.", "We haven't compared a gradient at Hg with measurement, so the known error doesn't cover it.", "The remaining notes are on the crystal's structure and ground state.", "The gap of a halide in r²SCAN+rVV10 is typically 25 to 35% too narrow, by our tests."], "caution": "Some of these results are doubtful; see the notes after them.", "structure": {"cell": {"a": 4.137, "b": 17.414, "c": 12.636}, "sites": [["K", "4a", 0, 0.1077, 0], ["K", "4a", 0, 0.1292, 0.3755], ["Li", "4a", 0, 0.4413, 0.2504], ["Hg", "4a", 0, 0.209, 0.6668], ["Cl", "4a", 0, 0.0593, 0.6567], ["Cl", "4a", 0, 0.287, 0.0246], ["Cl", "4a", 0, 0.3091, 0.3159], ["Cl", "4a", 0, 0.3535, 0.6841], ["Cl", "4a", 0, 0.4967, 0.9084]], "relaxed_in": "r²SCAN+rVV10", "starting_structure": "a calculated one from the Alexandria database"}, "values": {"sites": {"K1": {"Vzz_1e21_V_per_m2": -1.49, "asymmetry": 0.93, "isotope": "39K", "quadrupole_coupling_size_MHz": 2.17, "highest_NQR_line_MHz": 1.23}, "K2": {"Vzz_1e21_V_per_m2": 1.13, "asymmetry": 0.02, "isotope": "39K", "quadrupole_coupling_size_MHz": 1.65, "highest_NQR_line_MHz": 0.823}, "Li": {"Vzz_1e21_V_per_m2": 0.083, "asymmetry": 0.82, "isotope": "7Li", "quadrupole_coupling_size_MHz": 0.08, "highest_NQR_line_MHz": 0.044}, "Hg": {"Vzz_1e21_V_per_m2": -17.8, "asymmetry": 0.48, "Vzz_axis": "along b (towards a neighbouring Cl)", "isotope": "201Hg", "quadrupole_coupling_size_MHz": 166, "highest_NQR_line_MHz": 86.3}, "Cl1": {"Vzz_1e21_V_per_m2": 10.1, "asymmetry": 0.34, "isotope": "35Cl", "quadrupole_coupling_size_MHz": 20.0, "highest_NQR_line_MHz": 10.2}, "Cl2": {"Vzz_1e21_V_per_m2": -7.99, "asymmetry": 0.65, "isotope": "35Cl", "quadrupole_coupling_size_MHz": 15.8, "highest_NQR_line_MHz": 8.43}, "Cl3": {"Vzz_1e21_V_per_m2": -4.7, "asymmetry": 0.7, "isotope": "35Cl", "quadrupole_coupling_size_MHz": 9.29, "highest_NQR_line_MHz": 5.01}, "Cl4": {"Vzz_1e21_V_per_m2": 13.3, "asymmetry": 0.08, "isotope": "35Cl", "quadrupole_coupling_size_MHz": 26.3, "highest_NQR_line_MHz": 13.1}, "Cl5": {"Vzz_1e21_V_per_m2": 0.93, "asymmetry": 0.0, "isotope": "35Cl", "quadrupole_coupling_size_MHz": 1.84, "highest_NQR_line_MHz": 0.919}}}, "ground_state": {"method": "r²SCAN+rVV10", "program": "dft", "energy_above_hull_meV_per_atom": 11, "magnetic_order": "none"}, "notes_on_the_results": {"notes": ["Where the asymmetry is near 1, Vzz's sign and axis say little."]}, "run_times": {"this_property": ["r²SCAN+rVV10 single point with electric field gradients (18 atoms, 120 k-points): 74 s on 4 vCPUs (Intel Xeon)."]}}